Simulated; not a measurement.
{"formula": "Ca2Pd4GaSb3", "space_group": "P-4m2", "property": "plasma frequency and Fermi velocity", "method": {"name": "r²SCAN", "program": "The DFT code and BoltzTraP2 26.3.1", "known_error": "In our tests on 28 metals, its plasma frequencies missed the measured ones by 13% in the median and were mostly too high, most of all in the magnets Fe and FeSn, at 1.7 and 2.6 times the measured."}, "notes": ["BoltzTraP2 interpolated the bands from 616 irreducible k-points. The sums over the Fermi surface are at 300 K, without spin–orbit coupling. The plasma frequency is Drude's, unscreened. All electrons are taken to have one mean free path λ, which isn't calculated. Correlations that make electrons heavier are left out."], "structure": {"cell": {"a": 4.417, "c": 10.987}, "sites": [["Ca", "2g", 0, 0.5, 0.247], ["Pd", "1a", 0, 0, 0], ["Pd", "1b", 0.5, 0.5, 0], ["Pd", "2g", 0, 0.5, 0.6276], ["Ga", "1c", 0.5, 0.5, 0.5], ["Sb", "1d", 0, 0, 0.5], ["Sb", "2g", 0, 0.5, 0.8642]], "relaxed_in": "r²SCAN", "starting_structure": "a calculated one from the Alexandria database"}, "values": {"plasma_frequency_eV": 4.82, "rms_fermi_velocity_1e5_m_per_s": 6.35, "resistivity_times_mean_free_path_1e-16_ohm_m2": 13.9, "lowest_plasma_frequency_eV": 4.29, "highest_plasma_frequency_eV": 5.07, "resistivity_times_mean_free_path_along_best_axis_1e-16_ohm_m2": 12.2, "resistivity_times_mean_free_path_along_worst_axis_1e-16_ohm_m2": 18.8}, "ground_state": {"method": "r²SCAN", "program": "dft", "energy_above_hull_meV_per_atom": 55, "magnetic_order": "none"}, "notes_on_the_results": {"notes": ["The plasma frequency is 5.07 eV in the ab plane and 4.29 along c, with a root mean square of 4.82. On their own k-mesh, these sums have 0.47 states per eV and atom at the Fermi level.", "The resistivity times λ is 12.2 × 10⁻¹⁶ Ω m² in the ab plane and 18.8 along c, with a harmonic mean of 13.9."]}, "run_times": {"this_property": ["r²SCAN single point with band energies (10 atoms, 200 k-points, bands at 50 k-points): 38 s on 4 vCPUs (AMD EPYC).", "r²SCAN single point with band energies, 6 runs (10 atoms, 200 k-points): from 16 s (bands at 105 k-points) to 87 s (bands at 320 k-points) on 16 vCPUs, summing to 4.1 min.", "BoltzTraP2, band interpolation and Boltzmann transport, 4 runs (10 atoms, 6 bands): from 5 s (50 irreducible k-points) to 9 s (252 irreducible k-points) on 4 vCPUs (Intel Xeon), summing to 26 s.", "Together these used 69 vCPU-minutes."]}}